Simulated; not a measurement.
{"series": "on bare TiN(100): first MCl₄ dissociates at its bond to Cl; and in this step the fragment gives Cl to the face", "what_changes": "the central atom M", "about": "These values are gathered from the members' own records, and the series may have further members that aren't given here. A pair of members is compared in the methods that have both. The methods disagree on it if two put it in opposite orders, each by more than any stated margin, and it's otherwise too close to tell if one is within that margin. Signs are counted likewise. A percentage is null where the mean size is within the margin. Agreement between methods doesn't show that they're right.", "quantities": [{"quantity": "the barrier from the lowest earlier minimum on the surface to the saddle, in eV", "methods_and_checks": ["Plane-wave PAW DFT on slabs in the DFT code, with no zero-point terms. A learned potential proposed the structures, r²SCAN+rVV10 converged them, and any other method is a single point on those. This sort of step hasn't been checked against measurements. Where 17 of our saddles' energies from the gas were set against experiments, mostly for small molecules on silicon and metals, r²SCAN+rVV10 was off by 0.38 eV on average (70% of their mean size), and too low in 16. On the same structures the error was 0.30 eV (55%) in rev-vdW-DF2, 0.28 eV (51%) in RPBE. RPBE has no dispersion term, so can put a state that dispersion binds, as it does a large adsorbed molecule, far too high. The methods' agreement is therefore also counted without it."], "members": [{"member": "Hf", "note": "Its own record lists a doubt. The program warned of one of its states in rev-vdW-DF2 and RPBE.", "r²SCAN+rVV10": 1.06, "rev-vdW-DF2": 1.1, "RPBE": 1.18}, {"member": "Ti", "r²SCAN+rVV10": 1.06, "rev-vdW-DF2": 1.1, "RPBE": 1.09}], "agreement": {"margin": 0.03, "all methods but RPBE": {"on_each_member's_sign": {"agree": 2, "disagree": 0}, "on_each_pair's_order": {"agree": 0, "disagree": 0, "too_close_to_tell": 1}}, "all methods": {"on_each_member's_sign": {"agree": 2, "disagree": 0}, "on_each_pair's_order": {"agree": 0, "disagree": 0, "too_close_to_tell": 1}}, "rev-vdW-DF2 against r²SCAN+rVV10": {"on_each_member's_sign": {"agree": 2, "disagree": 0}, "on_each_pair's_order": {"agree": 0, "disagree": 0, "too_close_to_tell": 1}, "mean_difference": 0.04, "mean_absolute_difference_as_percent_of_the_mean_size": 3.8, "mean_absolute_difference_in_changes_between_members_as_percent_of_their_mean_size": null}, "RPBE against r²SCAN+rVV10": {"on_each_member's_sign": {"agree": 2, "disagree": 0}, "on_each_pair's_order": {"agree": 0, "disagree": 0, "too_close_to_tell": 1}, "mean_difference": 0.075, "mean_absolute_difference_as_percent_of_the_mean_size": 7.1, "mean_absolute_difference_in_changes_between_members_as_percent_of_their_mean_size": null}}}, {"quantity": "the largest rise on the whole way from the reactants to the products, any desorption included, in eV", "methods_and_checks": ["Plane-wave PAW DFT on slabs in the DFT code, with no zero-point terms. A learned potential proposed the structures, r²SCAN+rVV10 converged them, and any other method is a single point on those. This sort of step hasn't been checked against measurements. Where 17 of our saddles' energies from the gas were set against experiments, mostly for small molecules on silicon and metals, r²SCAN+rVV10 was off by 0.38 eV on average (70% of their mean size), and too low in 16. On the same structures the error was 0.30 eV (55%) in rev-vdW-DF2, 0.28 eV (51%) in RPBE. RPBE has no dispersion term, so can put a state that dispersion binds, as it does a large adsorbed molecule, far too high. The methods' agreement is therefore also counted without it."], "members": [{"member": "Hf", "note": "Its own record lists a doubt. The program warned of one of its states in rev-vdW-DF2 and RPBE.", "r²SCAN+rVV10": 1.06, "rev-vdW-DF2": 1.1, "RPBE": 1.18}, {"member": "Ti", "r²SCAN+rVV10": 1.06, "rev-vdW-DF2": 1.1, "RPBE": 1.09}], "agreement": {"margin": 0.03, "all methods but RPBE": {"on_each_member's_sign": {"agree": 2, "disagree": 0}, "on_each_pair's_order": {"agree": 0, "disagree": 0, "too_close_to_tell": 1}}, "all methods": {"on_each_member's_sign": {"agree": 2, "disagree": 0}, "on_each_pair's_order": {"agree": 0, "disagree": 0, "too_close_to_tell": 1}}, "rev-vdW-DF2 against r²SCAN+rVV10": {"on_each_member's_sign": {"agree": 2, "disagree": 0}, "on_each_pair's_order": {"agree": 0, "disagree": 0, "too_close_to_tell": 1}, "mean_difference": 0.04, "mean_absolute_difference_as_percent_of_the_mean_size": 3.8, "mean_absolute_difference_in_changes_between_members_as_percent_of_their_mean_size": null}, "RPBE against r²SCAN+rVV10": {"on_each_member's_sign": {"agree": 2, "disagree": 0}, "on_each_pair's_order": {"agree": 0, "disagree": 0, "too_close_to_tell": 1}, "mean_difference": 0.075, "mean_absolute_difference_as_percent_of_the_mean_size": 7.1, "mean_absolute_difference_in_changes_between_members_as_percent_of_their_mean_size": null}}}, {"quantity": "the reaction energy, in eV", "methods_and_checks": ["Plane-wave PAW DFT on slabs in the DFT code, with no zero-point terms. A learned potential proposed the structures, r²SCAN+rVV10 converged them, and any other method is a single point on those. This sort of step hasn't been checked against measurements. Where 17 of our saddles' energies from the gas were set against experiments, mostly for small molecules on silicon and metals, r²SCAN+rVV10 was off by 0.38 eV on average (70% of their mean size), and too low in 16. On the same structures the error was 0.30 eV (55%) in rev-vdW-DF2, 0.28 eV (51%) in RPBE. RPBE has no dispersion term, so can put a state that dispersion binds, as it does a large adsorbed molecule, far too high. The methods' agreement is therefore also counted without it."], "members": [{"member": "Hf", "note": "Its own record lists a doubt. The program warned of one of its states in rev-vdW-DF2 and RPBE.", "r²SCAN+rVV10": 0.72, "rev-vdW-DF2": 0.8, "RPBE": 0.77}, {"member": "Ti", "r²SCAN+rVV10": 0.71, "rev-vdW-DF2": 0.72, "RPBE": 0.64}], "agreement": {"margin": 0.03, "all methods but RPBE": {"on_each_member's_sign": {"agree": 2, "disagree": 0}, "on_each_pair's_order": {"agree": 0, "disagree": 0, "too_close_to_tell": 1}}, "all methods": {"on_each_member's_sign": {"agree": 2, "disagree": 0}, "on_each_pair's_order": {"agree": 0, "disagree": 0, "too_close_to_tell": 1}}, "rev-vdW-DF2 against r²SCAN+rVV10": {"on_each_member's_sign": {"agree": 2, "disagree": 0}, "on_each_pair's_order": {"agree": 0, "disagree": 0, "too_close_to_tell": 1}, "mean_difference": 0.045, "mean_absolute_difference_as_percent_of_the_mean_size": 6.3, "mean_absolute_difference_in_changes_between_members_as_percent_of_their_mean_size": null}, "RPBE against r²SCAN+rVV10": {"on_each_member's_sign": {"agree": 2, "disagree": 0}, "on_each_pair's_order": {"agree": 0, "disagree": 0, "too_close_to_tell": 1}, "mean_difference": -0.01, "mean_absolute_difference_as_percent_of_the_mean_size": 8.4, "mean_absolute_difference_in_changes_between_members_as_percent_of_their_mean_size": null}}}]}